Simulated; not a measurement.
{"material": "amorphous Al₅₁Hf₂₆Si₂₃ oxynitride with 30% N", "family": "amorphous high-κ oxides", "design": {"base": "Al", "second": "Si", "second_percent": 23, "third": "Hf", "third_percent": 26, "fourth": null, "fourth_percent": 0, "nitrogen": 30}, "nominal_atomic_percent": {"Al": 20.26, "Hf": 10.33, "N": 18.08, "O": 42.19, "Si": 9.14}, "method": "One cell of this glass, which learned potentials quenched from the melt and DFT then relaxed. One cell's values scatter about the glass's. Springs kept the hot anions from pairing. So fast a quench leaves more disorder than a real glass has, and the composition may really crystallise or unmix. VASP then calculated the cells in r²SCAN+rVV10 at one k-point, without spin. A cell counts as relaxed if no force is over 0.15 eV/Å. A learned potential proposes how the ions follow a strain or a field, and directions in which it slides are pinned. That can leave one cell's modulus a fifth too high. The moduli are Voigt's averages, an upper bound. Neighbours are counted within 1.32 times the cation's usual distance to its three nearest anions, and their means are over the cations. The mean bond length averages each kind of bond's median. The formation energy is from the elements' crystals and molecules, whose runs had their own cutoff and k-meshes, with no correction. The electrons' responses are plain r²SCAN's. The spectrum is of independent electrons on a finer mesh, with the empty bands raised by HSE06's shift. Tauc's line is fitted where α is 30,000 to 200,000 per cm, and no gap is given where it ends well below the cells' lowest transitions. The index is at 633 nm, from ε∞ in a finite field, with that spectrum's dispersion.", "check_against_measurements": {"summary": "Against measurements on dense films and bulk glasses of oxides and oxynitrides, this method's mean error, and its root-mean-square error in a change, were: density 1% low and 5% (45 cases); Young's modulus 18% low and 21% (29 cases); index 1% high and 3% (34 cases); dielectric constant κ 3% low and 37% (76 cases); Tauc gap 13% low and 23% (31 cases, and 1 with no value). Over amorphous materials of all sorts, they were 1% high and 2% for 50 bond lengths, and 1% high and 13% for 53 coordination numbers. No formation energy or thermal conductivity was compared.", "properties": {"density": {"bar": "met", "least_change_taken_as_resolved": "12%"}, "Young's modulus": {"bar": "missed, with an error in a change of 21% (23% among films), against a bar of 11% and 64% for predicting no change", "least_change_taken_as_resolved": "26%"}, "refractive index": {"bar": "missed, with an error in a change of 4.1% among films, against a bar of 3.5% and 19% for predicting no change", "least_change_taken_as_resolved": "7%"}, "dielectric constant κ": {"bar": "missed, with an error in a change of 37% (45% among films), against a bar of 15% and 90% for predicting no change", "least_change_taken_as_resolved": "57%"}, "Tauc gap": {"bar": "missed, with an error in a change of 23%, against a bar of 9% and 39% for predicting no change", "least_change_taken_as_resolved": "26%"}, "mean bond length": {"bar": "missed, with an error in a change of 2.7% among films, against a bar of 2% and 22% for predicting no change", "least_change_taken_as_resolved": "4%"}, "mean coordination number": {"bar": "missed, with an error in a change of 13% (15% among films), against a bar of 10% and 69% for predicting no change", "least_change_taken_as_resolved": "17%"}}}, "atoms_in_the_cell": {"Al": 20, "Hf": 11, "N": 18, "O": 43, "Si": 9}, "density_g_per_cm3": 5.23, "youngs_modulus_gpa": 149.007, "mean_coordination": 4.75, "mean_bond_length_angstrom": 1.913, "formation_energy_ev_per_atom": -2.653, "static_dielectric_constant": 11.581, "refractive_index": 1.943, "tauc_gap_ev": 4.488, "bulk_modulus_gpa": 112.477, "shear_modulus_gpa": 58.242, "electronic_dielectric_constant": 3.666, "hse06_gap_between_levels_at_gamma_ev": 4.403, "failures": [], "structure_from_the_learned_potential": {"cubic_cell_side_angstrom": 10.575, "positions_angstrom": {"Al": [[8.094, 9.833, 0.174], [4.053, 9.907, 7.081], [0.76, 6.584, 5.35], [0.973, 2.7, 8.694], [2.533, 8.543, 1.858], [9.146, 1.656, 0.772], [7.815, 6.042, 3.43], [0.346, 6.009, 2.502], [7.121, 7.081, 5.928], [9.171, 7.049, 0.608], [1.97, 8.263, 7.701], [4.7, 4.355, 9.964], [8.653, 10.041, 6.062], [9.163, 4.313, 5.936], [6.878, 0.81, 1.984], [4.073, 2.619, 7.699], [9.831, 4.652, 10.492], [0.457, 5.699, 7.996], [1.889, 1.072, 6.8], [3.543, 1.299, 10.313]], "Hf": [[9.177, 8.778, 3.517], [6.68, 6.479, 9.633], [5.284, 4.249, 5.615], [0.652, 0.942, 3.756], [1.844, 3.862, 5.199], [7.53, 2.7, 9.117], [1.728, 3.043, 1.298], [3.779, 6.332, 7.326], [2.145, 6.3, 10.477], [3.98, 1.742, 3.376], [4.541, 6.674, 3.993]], "N": [[3.865, 8.487, 8.164], [2.0, 6.522, 8.486], [4.743, 9.707, 5.443], [9.14, 9.651, 7.781], [9.146, 3.012, 10.193], [7.534, 8.764, 5.013], [7.187, 0.52, 5.931], [7.356, 0.975, 0.122], [7.928, 5.563, 5.24], [0.32, 4.976, 6.311], [9.229, 6.872, 2.457], [8.383, 8.169, 10.01], [5.35, 6.546, 5.867], [3.313, 8.276, 3.511], [2.621, 0.3, 3.746], [8.392, 2.956, 7.121], [9.954, 10.538, 10.408], [0.291, 1.537, 1.74]], "O": [[5.522, 4.876, 0.907], [4.459, 2.621, 9.47], [3.924, 2.706, 5.18], [2.313, 9.881, 6.172], [1.143, 5.509, 3.961], [2.163, 7.358, 6.155], [1.085, 1.9, 5.457], [0.05, 6.373, 10.437], [1.529, 7.089, 1.76], [5.881, 0.285, 3.43], [4.634, 6.037, 9.259], [3.379, 7.92, 0.33], [8.261, 5.621, 0.072], [2.939, 4.501, 0.244], [0.282, 4.509, 1.48], [6.491, 4.358, 9.219], [2.122, 2.97, 3.301], [5.817, 8.206, 10.183], [8.297, 1.839, 2.55], [0.14, 9.675, 2.484], [2.207, 2.9, 7.392], [6.921, 2.877, 4.733], [4.315, 4.376, 7.423], [0.441, 1.104, 7.979], [4.311, 10.348, 10.115], [1.872, 2.002, 10.039], [6.281, 6.86, 3.123], [9.754, 10.515, 4.742], [3.55, 0.906, 7.621], [2.028, 9.973, 0.924], [3.442, 1.871, 1.416], [4.985, 4.58, 3.489], [7.934, 9.761, 1.974], [0.421, 4.308, 9.096], [5.777, 2.462, 2.218], [3.367, 5.218, 5.305], [7.514, 4.345, 2.68], [7.361, 7.334, 7.76], [1.099, 9.324, 8.713], [9.876, 7.003, 7.865], [5.793, 2.548, 6.991], [9.486, 3.358, 4.364], [10.283, 7.833, 4.831]], "Si": [[8.132, 3.063, 3.591], [6.301, 10.063, 4.877], [7.205, 2.135, 6.256], [5.886, 4.078, 2.215], [0.542, 10.516, 1.105], [3.222, 9.557, 4.625], [8.783, 8.068, 8.348], [10.415, 10.306, 8.741], [4.346, 8.766, 9.818]]}}, "structure_relaxed_by_dft": {"cubic_cell_side_angstrom": 10.548, "positions_angstrom": {"Al": [[8.037, 9.803, 0.169], [4.053, 9.888, 7.067], [0.777, 6.568, 5.333], [0.986, 2.694, 8.664], [2.511, 8.536, 1.843], [9.108, 1.641, 0.762], [7.788, 6.021, 3.423], [0.35, 5.991, 2.503], [7.107, 7.057, 5.932], [9.151, 7.035, 0.612], [1.975, 8.261, 7.669], [4.684, 4.349, 9.911], [8.624, 10.001, 6.045], [9.153, 4.291, 5.927], [6.839, 0.803, 1.972], [4.073, 2.622, 7.646], [9.798, 4.641, 10.472], [0.449, 5.686, 7.985], [1.889, 1.068, 6.774], [3.545, 1.307, 10.291]], "Hf": [[9.152, 8.76, 3.501], [6.653, 6.463, 9.643], [5.324, 4.264, 5.606], [0.629, 0.964, 3.748], [1.861, 3.846, 5.191], [7.474, 2.669, 9.102], [1.733, 3.045, 1.292], [3.779, 6.328, 7.295], [2.141, 6.287, 10.445], [3.971, 1.759, 3.382], [4.504, 6.647, 3.974]], "N": [[3.868, 8.47, 8.15], [1.987, 6.526, 8.461], [4.717, 9.652, 5.423], [9.117, 9.615, 7.761], [9.067, 3.022, 10.181], [7.515, 8.728, 5.001], [7.141, 0.496, 5.943], [7.318, 0.971, 0.114], [7.878, 5.516, 5.23], [0.333, 4.965, 6.296], [9.204, 6.849, 2.465], [8.36, 8.149, 9.99], [5.346, 6.528, 5.839], [3.29, 8.261, 3.487], [2.601, 0.316, 3.753], [8.39, 2.934, 7.102], [9.912, 10.518, 10.381], [0.286, 1.553, 1.723]], "O": [[5.526, 4.854, 0.883], [4.468, 2.615, 9.433], [3.921, 2.705, 5.203], [2.301, 9.852, 6.176], [1.158, 5.487, 3.951], [2.179, 7.345, 6.128], [1.079, 1.91, 5.451], [0.05, 6.357, 10.407], [1.518, 7.075, 1.751], [5.853, 0.28, 3.427], [4.614, 6.041, 9.245], [3.36, 7.909, 0.325], [8.234, 5.609, 0.094], [2.948, 4.487, 0.231], [0.278, 4.491, 1.483], [6.481, 4.367, 9.17], [2.138, 2.966, 3.292], [5.808, 8.201, 10.194], [8.278, 1.809, 2.539], [0.146, 9.659, 2.479], [2.211, 2.912, 7.37], [6.911, 2.848, 4.715], [4.325, 4.382, 7.409], [0.447, 1.101, 7.964], [4.311, 10.336, 10.082], [1.877, 1.998, 10.014], [6.249, 6.812, 3.094], [9.719, 10.499, 4.735], [3.548, 0.916, 7.585], [2.022, 9.966, 0.901], [3.446, 1.874, 1.421], [4.968, 4.553, 3.47], [7.907, 9.728, 1.973], [0.418, 4.286, 9.083], [5.777, 2.446, 2.212], [3.381, 5.207, 5.29], [7.507, 4.321, 2.67], [7.313, 7.319, 7.755], [1.09, 9.286, 8.703], [9.805, 6.944, 7.846], [5.8, 2.558, 6.984], [9.488, 3.33, 4.342], [10.262, 7.814, 4.821]], "Si": [[8.123, 3.035, 3.577], [6.27, 10.019, 4.869], [7.198, 2.113, 6.242], [5.885, 4.063, 2.199], [0.536, 10.507, 1.093], [3.195, 9.529, 4.608], [8.746, 8.039, 8.335], [10.384, 10.276, 8.721], [4.338, 8.75, 9.799]]}}, "run_times": ["melt and quench on the learned potential PET-MAD-S 1.6 (with VASP's single points, to correct its pressure), 6 runs (96 to 101 atoms): 5,581 to 11,762 s each on 4 vCPUs (AMD EPYC).", "r²SCAN+rVV10 relaxation in VASP, 6 runs (96 to 101 atoms): 353 to 1,009 s each on 16 vCPUs (AMD EPYC).", "r²SCAN response to a field in VASP, 4 runs (98 to 101 atoms): 627 to 1,714 s each on 16 vCPUs (AMD EPYC, Intel Xeon).", "r²SCAN+rVV10 force constants in VASP, 4 runs (98 to 101 atoms): 381 to 1,516 s each on 16 vCPUs (AMD EPYC, Intel Xeon).", "r²SCAN+rVV10 elastic constants in VASP, 6 runs (96 to 101 atoms): 747 to 1,277 s each on 16 vCPUs (AMD EPYC).", "HSE06 levels in VASP, 4 runs (98 to 101 atoms): 144 to 280 s each on 16 vCPUs (AMD EPYC).", "r²SCAN optical spectrum in VASP, 4 runs (98 to 101 atoms): 583 to 911 s each on 16 vCPUs (AMD EPYC)."]}